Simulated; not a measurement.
{"material": "amorphous SiO₂/largely crystalline HfO₂ with an oxide layer of 50% Ag and 50% Tl", "family": "dipole layers between amorphous silica and largely crystalline hafnia", "design": {"dopant": "Ag", "codopant": "Tl", "share": 50}, "added_cations_1e14_per_cm2": {"Ag": 3.63, "Tl": 3.63}, "method": "Learned potentials made this structure. NEP89 quenched the two films, and PET-MAD relaxed them, and then, with every mass set to 25 u, melted the middle of the stack at 5000 K, held it at 3200 K for 4.5 ps, cooled it to 1400 K in 9 ps and then to 100 K, and relaxed it. r²SCAN at 500 eV (PAW, Γ point, dipole correction) then relaxed it for up to 12 steps, towards 0.12 eV/Å. Atoms tagged 0 stayed where the potentials put them, and those tagged 2 moved as one body. The undoped stacks' and crystalline oxides' values were calculated beforehand in the DFT code, with the same PAW files. A threshold shift is the vacuum step of a blank, which is the same stack with a layer of HfO₂, less this stack's.", "check_against_measurements": "This method missed its check: for six elements, differences between mean shifts were 0.32 V off, where 0.25 was allowed and predicting no change gives 0.44. That supports a large change's direction, and not its size. The other quantities are unchecked. No measured shift was compared for Ag. No measured shift was compared for Tl.", "limits": "There is no silicon channel, gate metal or fixed charge, and the layer was put at the interface by hand. The potentials have no explicit long-range electrostatics. PET-MAD's energies favour large dipoles more than r²SCAN's do, so it probably exaggerates differences between layers. The slab's free faces can set its gap. The melt's height is fixed by an assumed volume for each oxide, which the added thickness mostly repeats.", "note": "This is one small glass. Its step scatters from glass to glass by 0.6 to 1.2 V, depending on the layer, so only the mean of many is a prediction. A state's shares are as the DFT code divides it among the atoms, and another division would give other shares.", "zero_of_the_shifts": "The blank only adds HfO₂ to HfO₂, which should shift nothing, yet its vacuum step lies 0.26 ± 0.05 V from that of the stack with no layer, for an unknown cause. So the zero of these shifts is unsure by about that much, and those from the blank were mostly more negative than the measured ones.", "threshold_shift_of_all_cells_V": {"mean": -0.949, "standard_error": 0.081, "cells": 123, "mean_from_the_stack_with_no_layer": -0.672}, "left_out_of_the_mean_because": "the gap was under 0.2 eV", "r2SCAN": {"vacuum_step_hafnia_less_silica_eV": 0.001, "slab_gap_eV": 0.113, "highest_filled_state_shares": {"O": 0.41, "Si": 0.06, "Hf": 0.02, "Ag": 0.49, "Tl": 0.01}, "lowest_empty_state_shares": {"O": 0.38, "Si": 0.16, "Hf": 0.01, "Ag": 0.4, "Tl": 0.05}, "threshold_shift_V": -1.418, "largest_force_left_eV_per_angstrom": 0.114, "dopants": {"Ag": {"effective_coordination_number": 2.89, "oxygen_bond_angstrom": 2.26, "share_of_its_oxygens_on_Si": 0.5, "share_of_its_oxygens_on_Hf": 0.5}, "Tl": {"effective_coordination_number": 4.16, "oxygen_bond_angstrom": 2.661, "share_of_its_oxygens_on_Si": 0.75, "share_of_its_oxygens_on_Hf": 0.4}}, "Si_O_Si_bridges": 42, "oxygens_on_one_Si": 11, "O_O_bonds": 0}, "structure_from_the_learned_potentials": {"cell_angstrom": [10.5, 10.5, 29.0], "elements": "O O O O O O Si O O O O O Si Si O O Si O O Si O O Si Si O O O Si O Si Si O O O O O Si O O O Si O O Si Si Si O Si Si Si Si Si O O Si Si O O O O O Si O O Si O O O O O O O Hf O Hf Hf O Hf Hf Hf O Hf O O O O O O O Hf Hf O Hf Hf O O O O Hf O O O Hf O O O O Hf O O O O O Hf O O O Hf Hf Hf O Hf O O O Hf Hf O O O O O O O O O O Hf Hf O O O Hf O O Ag O Ag Ag O Tl Tl Tl Ag O Tl", "tags": "110111010000111101000011111101010110011010100010111110011111100110000001211121212222122121212111212211212112111221112111122221221122122221211122111111111111", "positions_angstrom": [[9.1, 2.971, 11.789], [2.409, 0.193, 12.903], [5.738, 10.232, 6.393], [10.396, 6.42, 12.037], [1.992, 3.773, 11.172], [7.763, 8.896, 12.808], [6.43, 6.566, 7.621], [9.559, 8.709, 10.89], [1.25, 0.537, 7.506], [0.655, 1.933, 5.386], [3.642, 8.702, 6.831], [6.142, 5.999, 9.143], [1.725, 4.361, 15.28], [4.93, 6.516, 10.121], [10.058, 1.334, 9.159], [8.387, 5.425, 16.433], [0.728, 7.141, 8.022], [2.078, 1.522, 9.661], [9.621, 7.134, 5.476], [8.644, 1.46, 8.361], [10.139, 5.967, 7.78], [3.02, 0.403, 5.713], [3.564, 3.758, 11.045], [5.456, 2.408, 12.888], [9.418, 4.976, 14.008], [8.635, 2.969, 15.528], [1.315, 9.265, 14.761], [0.047, 6.103, 13.643], [0.461, 9.756, 5.281], [3.946, 10.309, 12.397], [0.999, 1.764, 8.543], [4.364, 8.825, 12.774], [2.16, 6.698, 7.37], [0.882, 7.292, 9.653], [4.138, 5.239, 10.644], [4.944, 6.432, 6.907], [1.363, 0.512, 5.89], [7.81, 2.349, 9.437], [4.236, 2.67, 9.955], [7.773, 0.113, 8.134], [3.672, 1.177, 9.643], [8.379, 9.39, 5.964], [6.158, 2.921, 14.233], [7.14, 9.61, 7.021], [4.124, 10.233, 6.771], [3.674, 7.267, 7.542], [10.181, 10.27, 12.898], [10.28, 2.947, 6.371], [0.322, 7.735, 11.119], [8.874, 9.717, 12.018], [1.175, 9.68, 13.182], [7.992, 2.075, 11.071], [6.541, 2.482, 11.683], [0.056, 8.493, 7.427], [9.87, 8.713, 5.974], [0.44, 8.216, 15.725], [8.113, 0.23, 15.672], [1.397, 8.46, 12.098], [4.27, 3.42, 12.48], [0.311, 4.459, 16.16], [4.93, 0.897, 13.109], [9.252, 5.818, 6.424], [8.962, 2.128, 6.909], [8.219, 0.478, 11.252], [9.276, 4.403, 15.577], [9.746, 4.379, 5.78], [3.961, 7.389, 9.137], [6.796, 8.162, 7.685], [7.65, 5.815, 6.829], [4.055, 0.388, 8.264], [0.745, 3.134, 7.686], [4.015, 0.12, 10.796], [5.186, 6.661, 22.189], [1.464, 7.276, 16.506], [6.989, 1.813, 15.748], [8.43, 5.676, 18.407], [5.186, 2.777, 23.663], [6.942, 8.467, 19.56], [3.436, 4.073, 23.292], [5.085, 0.426, 18.132], [1.686, 2.777, 23.665], [6.938, 9.324, 23.29], [10.436, 0.294, 21.904], [6.936, 2.823, 21.708], [5.304, 0.743, 16.112], [5.189, 8.029, 23.66], [5.186, 10.469, 23.715], [1.917, 2.915, 14.651], [3.434, 2.822, 21.708], [1.848, 5.737, 18.038], [3.436, 9.323, 23.29], [1.348, 3.879, 18.882], [6.934, 4.073, 23.292], [10.44, 2.514, 19.468], [5.25, 1.851, 19.943], [1.676, 1.625, 20.128], [3.436, 0.295, 21.901], [9.958, 8.978, 16.752], [8.684, 6.659, 22.19], [10.44, 8.073, 21.704], [8.909, 9.275, 19.316], [8.544, 6.888, 20.107], [10.437, 9.321, 23.291], [3.559, 9.705, 17.835], [3.438, 5.546, 21.903], [1.457, 9.296, 19.409], [3.657, 1.938, 17.914], [1.686, 6.659, 22.188], [6.859, 7.074, 18.064], [10.359, 6.398, 18.343], [8.952, 3.923, 19.235], [8.687, 8.028, 23.661], [8.686, 10.47, 23.72], [8.804, 10.431, 17.565], [6.868, 9.802, 18.0], [2.795, 4.888, 16.367], [10.437, 2.821, 21.71], [5.15, 5.934, 18.491], [10.489, 8.014, 19.611], [3.188, 2.872, 19.512], [10.217, 1.313, 17.896], [5.188, 1.41, 22.19], [3.438, 8.072, 21.706], [1.686, 5.219, 23.716], [5.186, 5.219, 23.717], [7.127, 2.77, 19.556], [1.686, 1.409, 22.192], [8.688, 2.778, 23.665], [10.142, 7.397, 14.535], [8.655, 1.54, 20.113], [8.683, 5.219, 23.719], [6.935, 5.545, 21.903], [3.547, 7.07, 18.002], [6.94, 8.074, 21.705], [1.686, 8.027, 23.659], [6.939, 0.297, 21.902], [1.687, 10.468, 23.718], [3.308, 8.496, 19.473], [10.435, 4.073, 23.294], [1.799, 6.814, 19.996], [5.137, 9.486, 19.795], [7.107, 1.846, 17.784], [8.688, 1.41, 22.193], [10.434, 5.545, 21.905], [6.567, 4.526, 18.736], [1.702, 0.345, 17.422], [5.242, 6.944, 20.114], [0.707, 2.592, 12.762], [3.452, 1.7, 15.456], [1.492, 5.492, 14.056], [6.93, 8.614, 15.089], [3.647, 7.498, 15.254], [10.337, 4.408, 10.219], [6.052, 7.863, 11.803], [3.695, 4.726, 19.043], [7.253, 5.026, 12.668]]}, "structure_after_r2SCAN": {"cell_angstrom": [10.5, 10.5, 29.0], "elements": "O O O O O O Si O O O O O Si Si O O Si O O Si O O Si Si O O O Si O Si Si O O O O O Si O O O Si O O Si Si Si O Si Si Si Si Si O O Si Si O O O O O Si O O Si O O O O O O O Hf O Hf Hf O Hf Hf Hf O Hf O O O O O O O Hf Hf O Hf Hf O O O O Hf O O O Hf O O O O Hf O O O O O Hf O O O Hf Hf Hf O Hf O O O Hf Hf O O O O O O O O O O Hf Hf O O O Hf O O Ag O Ag Ag O Tl Tl Tl Ag O Tl", "tags": "110111010000111101000011111101010110011010100010111110011111100110000001211121212222122121212111212211212112111221112111122221221122122221211122111111111111", "positions_angstrom": [[8.893, 3.026, 11.809], [2.42, 0.198, 12.821], [5.738, 10.232, 6.393], [10.368, 6.466, 11.984], [1.941, 3.835, 11.084], [7.79, 8.889, 12.706], [6.43, 6.566, 7.621], [9.589, 8.751, 10.796], [1.25, 0.537, 7.506], [0.655, 1.933, 5.386], [3.642, 8.702, 6.831], [6.142, 5.999, 9.143], [1.784, 4.435, 15.154], [4.926, 6.517, 10.125], [10.056, 1.344, 9.161], [8.438, 5.429, 16.339], [0.728, 7.141, 8.022], [2.064, 1.491, 9.671], [9.621, 7.134, 5.476], [8.644, 1.46, 8.361], [10.139, 5.967, 7.78], [3.02, 0.403, 5.713], [3.515, 3.776, 10.99], [5.406, 2.338, 12.823], [9.443, 5.014, 13.917], [8.674, 2.98, 15.386], [1.277, 9.348, 14.707], [0.061, 6.16, 13.586], [0.461, 9.756, 5.281], [3.953, 10.312, 12.332], [0.999, 1.764, 8.543], [4.329, 8.784, 12.584], [2.16, 6.698, 7.37], [0.912, 7.285, 9.639], [4.145, 5.269, 10.712], [4.944, 6.432, 6.907], [1.363, 0.512, 5.89], [7.791, 2.379, 9.39], [4.166, 2.775, 9.805], [7.773, 0.113, 8.134], [3.672, 1.237, 9.601], [8.379, 9.39, 5.964], [6.186, 2.92, 14.093], [7.14, 9.61, 7.021], [4.124, 10.233, 6.771], [3.674, 7.267, 7.542], [10.181, 10.314, 12.811], [10.28, 2.947, 6.371], [0.329, 7.766, 11.08], [8.892, 9.734, 11.93], [1.166, 9.722, 13.124], [7.888, 2.06, 11.012], [6.388, 2.33, 11.537], [0.056, 8.493, 7.427], [9.87, 8.713, 5.974], [0.456, 8.269, 15.683], [8.158, 0.217, 15.61], [1.389, 8.482, 12.07], [4.173, 3.282, 12.396], [0.361, 4.468, 16.024], [4.926, 0.826, 13.159], [9.252, 5.818, 6.424], [8.962, 2.128, 6.909], [8.235, 0.492, 11.169], [9.319, 4.411, 15.477], [9.746, 4.379, 5.78], [3.961, 7.389, 9.137], [6.796, 8.162, 7.685], [7.65, 5.815, 6.829], [4.055, 0.388, 8.264], [0.745, 3.134, 7.686], [4.106, 0.248, 10.776], [5.242, 6.687, 22.07], [1.522, 7.355, 16.429], [7.049, 1.798, 15.629], [8.485, 5.701, 18.317], [5.242, 2.803, 23.543], [6.982, 8.49, 19.462], [3.492, 4.099, 23.173], [5.131, 0.474, 18.082], [1.742, 2.804, 23.546], [6.994, 9.35, 23.171], [10.492, 0.32, 21.785], [6.992, 2.85, 21.589], [5.328, 0.822, 16.05], [5.245, 8.056, 23.541], [5.242, 10.496, 23.595], [2.001, 2.998, 14.479], [3.49, 2.849, 21.588], [1.911, 5.771, 17.923], [3.492, 9.35, 23.171], [1.405, 3.918, 18.759], [6.99, 4.1, 23.173], [10.506, 2.573, 19.375], [5.313, 1.878, 19.81], [1.734, 1.667, 20.005], [3.492, 0.322, 21.781], [9.963, 9.006, 16.718], [8.74, 6.686, 22.071], [10.496, 8.1, 21.585], [8.951, 9.312, 19.234], [8.598, 6.925, 19.984], [10.493, 9.347, 23.172], [3.596, 9.745, 17.706], [3.494, 5.572, 21.784], [1.514, 9.324, 19.305], [3.686, 1.976, 17.82], [1.742, 6.686, 22.069], [6.916, 7.112, 17.948], [10.412, 6.406, 18.235], [8.998, 3.967, 19.172], [8.743, 8.055, 23.542], [8.742, 10.496, 23.6], [8.83, 10.526, 17.548], [6.896, 9.848, 17.927], [2.847, 4.932, 16.25], [10.493, 2.847, 21.591], [5.21, 5.96, 18.36], [10.53, 8.042, 19.486], [3.238, 2.932, 19.417], [10.287, 1.392, 17.777], [5.244, 1.436, 22.07], [3.494, 8.099, 21.586], [1.742, 5.245, 23.596], [5.242, 5.246, 23.598], [7.196, 2.812, 19.447], [1.742, 1.436, 22.073], [8.744, 2.805, 23.546], [10.146, 7.44, 14.494], [8.712, 1.552, 19.967], [8.739, 5.245, 23.599], [6.991, 5.572, 21.783], [3.617, 7.124, 17.893], [6.996, 8.1, 21.586], [1.742, 8.054, 23.54], [6.995, 0.324, 21.783], [1.743, 10.495, 23.598], [3.351, 8.502, 19.399], [10.491, 4.1, 23.175], [1.857, 6.855, 19.868], [5.157, 9.514, 19.691], [7.233, 1.873, 17.66], [8.744, 1.437, 22.074], [10.49, 5.572, 21.785], [6.621, 4.55, 18.615], [1.736, 0.403, 17.404], [5.3, 6.962, 19.989], [0.576, 2.719, 12.745], [3.495, 1.827, 15.428], [1.516, 5.567, 13.948], [7.34, 8.369, 15.133], [3.788, 8.275, 15.552], [10.29, 4.434, 10.189], [6.07, 7.874, 11.776], [3.739, 4.78, 18.929], [7.361, 4.907, 12.507]]}, "run_times": ["melt and quench of 2 cells with the learned potential PET-MAD, 64 runs (156 atoms): 1,989 to 6,281 s each on 4 vCPUs (AMD EPYC, Intel Xeon).", "r²SCAN relaxation, 124 runs (156 atoms): 122 to 889 s each on 16 vCPUs (AMD EPYC, Intel Xeon).", "HSE06 single point, 4 runs (156 atoms): 450 to 810 s each on 16 vCPUs (AMD EPYC, Intel Xeon)."]}